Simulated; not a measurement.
{"formula": "K3SnAs3", "space_group": "Cm", "property": "relaxed structure and formation energy", "method": {"name": "r²SCAN+rVV10", "program": "dft"}, "notes": ["A learned potential took the relaxation's first steps, and DFT finished it. No distortion of lower symmetry was looked for, except any that an order of spins or orbitals brings, so the crystal may be unstable against one.", "The values with spin–orbit coupling rest on a further run, with no atom moved. All the others leave it out.", "The hull is built from a list of measured and predicted phases of these elements, in the same method. Most of those were relaxed by a learned potential and then loosely by DFT, which in a few left the potential's cell as it was.", "The states at the Fermi level are averaged over about 0.1 eV.", "A label such as K1 counts that element's sites, in the structure's order.", "The formation energy is relative to bcc K, grey Sn and grey As.", "Our list of phases has no other structure of this formula, so none was compared."], "structure": {"cell": {"a": 16.722, "b": 3.947, "c": 6.599, "beta": 96.52}, "sites": [["K", "2a", 0, 0, 0], ["K", "2a", 0.2893, 0, 0.7563], ["K", "2a", 0.5808, 0, 0.5071], ["Sn", "2a", 0.3728, 0, 0.2609], ["As", "2a", 0.2075, 0, 0.2534], ["As", "2a", 0.6653, 0, 0.0265], ["As", "2a", 0.9149, 0, 0.5202]], "relaxed_in": "r²SCAN+rVV10", "before_relaxation": {"source": "a calculated one, made by putting other elements into a structure from the Materials Project or the Crystallography Open Database and relaxing it with the learned potential PET-OMat", "space_group": "Cm", "cell": {"a": 16.888, "b": 4.108, "c": 6.668, "beta": 95.8}, "sites": [["K", "2a", 0, 0, 0], ["K", "2a", 0.287, 0, 0.7566], ["K", "2a", 0.5807, 0, 0.5035], ["Sn", "2a", 0.3701, 0, 0.2623], ["As", "2a", 0.2033, 0, 0.245], ["As", "2a", 0.6663, 0, 0.0307], ["As", "2a", 0.9136, 0, 0.5155]]}}, "values": {"formation_energy_eV_per_atom": -0.507, "energy_above_hull_meV_per_atom": 56, "cohesive_energy_eV_per_atom": 2.71, "band_gap_eV": 0.0, "states_at_fermi_level_per_eV_per_atom": 0.12, "unenhanced_sommerfeld_coefficient_mJ_per_K2_per_mol_of_atoms": 0.29, "density_g_per_cm3": 3.54, "volume_Å3_per_atom": 30.91, "magnetic_order": "none", "formation_energy_with_spin_orbit_eV_per_atom": -0.507, "band_gap_with_spin_orbit_eV": 0.0, "states_at_fermi_level_with_spin_orbit_per_eV_per_atom": 0.12, "dimensions_of_bonding": 3, "is_polar": true, "nearest_neighbours_Å": {"As–As": 2.53, "Sn–As": 2.65, "K–As": 3.32}, "neighbours": {"K1": "4 As (1 at 3.32, 2 at 3.38 and 1 at 3.68 Å) and 2 Sn at 3.49 Å [KAs₄, all to one side, with angles of 42, 71, 108 and 136°; 1 more As at 3.86 Å]", "K2": "6 As at 3.39 to 3.69 Å and 2 Sn at 3.46 and 3.70 Å", "K3": "6 As at 3.41 to 3.62 Å", "Sn": "3 As (2 at 2.65 and 1 at 2.76 Å) [SnAs₃ trigonal pyramid]", "As1": "2 As at 2.53 Å, 1 Sn at 2.76 Å and 5 K at 3.44 to 3.69 Å", "As2": "2 As at 2.53 Å (103° apart) and 6 K at 3.38 to 3.62 Å", "As3": "2 Sn at 2.65 Å (96° apart) and 5 K (1 at 3.32, 2 at 3.39 and 2 at 3.41 Å)"}, "shortest_distances_of_other_pairs_Å": {"K–K": 3.95, "Sn–Sn": 3.95}, "lowest_mixture_of_other_formulas": [{"formula": "K6Sn3As5", "space_group": "Pmmn", "share_of_atoms": 0.667, "formation_energy_eV_per_atom": -0.57, "structure_is_from": "the Materials Project"}, {"formula": "K2As3", "space_group": "Fmmm", "share_of_atoms": 0.238, "formation_energy_eV_per_atom": -0.531, "structure_is_by_analogy": true}, {"formula": "KAs", "space_group": "P2_12_12_1", "share_of_atoms": 0.095, "formation_energy_eV_per_atom": -0.592, "structure_is_from": "the Materials Project"}], "energy_above_that_mixture_meV_per_atom": 56}, "notes_on_the_results": {"notes": ["Through its 3 As, Sn shares corners with 2 Sn (Sn–As–Sn 96°). That count leaves out K.", "No moments survive from a start with parallel spins.", "It has no gap, as the valence and conduction bands overlap, by at least 0.24 eV.", "With spin–orbit coupling it has no gap, as the valence and conduction bands overlap by at least 0.25 eV. Without it there is none, as they overlap by at least 0.24 eV. The two overlaps come from different k-points, so a change in them needn't all be the coupling's."], "on_the_method": {"known_error": "On compounds with a large volume per atom in our tests, it missed measured formation enthalpies by 0.06 eV per atom and volumes by 1.7% on average. Its competing phases and elements may have used any of our builds. Put on one zero, their energies agreed within 0.13 meV per atom in nine of ten, but about one magnetic run in fifty ended in another state."}}, "run_times": {"relaxation_and_ground_state": ["The learned potential PET-MAD, first guess at the structure, which DFT may not use (7 atoms): 10 s on 4 vCPUs (AMD EPYC).", "r²SCAN+rVV10 single point, 2 runs (7 atoms): 10 s (162 k-points, light settings) and 32 s (48 k-points, spin-polarised) on 4 vCPUs.", "r²SCAN+rVV10 single point, 2 runs (7 atoms): 7 s (162 k-points, spin-polarised, light settings) and 14 s (450 k-points) on 16 vCPUs (Intel Xeon).", "r²SCAN+rVV10 relaxation (7 atoms, 200 k-points, 7 steps): 21 s on 16 vCPUs (Intel Xeon).", "r²SCAN+rVV10 single point with band energies, 2 runs (7 atoms, 200 k-points): 6 s (bands at 48 k-points) and 22 s (bands at 315 k-points) on 16 vCPUs.", "r²SCAN+rVV10 single point with band energies (7 atoms, 200 k-points, bands at 15 k-points): 11 s on 4 vCPUs (AMD EPYC).", "r²SCAN+rVV10 single point with density of states (7 atoms, 135 k-points, 1,080-point k-mesh for the density of states): 15 s on 16 vCPUs (Intel Xeon).", "r²SCAN+rVV10+SOC single point with density of states (7 atoms, 135 k-points, 1,080-point k-mesh for the density of states): 44 s on 16 vCPUs (Intel Xeon).", "r²SCAN+rVV10+SOC single point with band energies (7 atoms, 135 k-points, bands at 14 k-points): 31 s on 16 vCPUs (Intel Xeon).", "Together these used 47 vCPU-minutes."]}}